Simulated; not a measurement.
{"formula": "RbDy(SeO4)2", "space_group": "P-3", "property": "electric field gradients and quadrupole couplings", "method": {"name": "r²SCAN", "program": "our DFT code", "known_error": "In our tests on 74 crystals, 83 quadrupole couplings of various elements lay typically 10% from the measured ones, and within 25% four times in five, though small ones can be far off."}, "notes": ["The gradients are for atoms at rest. Vzz is the tensor's principal value of largest size. A coupling is the size of eQVzz/h, for the isotope's tabulated quadrupole moment Q (Stone, IAEA, INDC(NDS)-0833, 2021). A site's number counts its element's sites in the structure's order.", "Any hyperfine field from the 4f moments of Dy is left out.", "The remaining notes are on the crystal's structure and ground state.", "Dy is calculated as trivalent, with its 4f electrons held in the core, so their moment and levels are left out. Its PAW file is pslibrary's, regenerated with an added f projector that was set by agreement with VASP.", "The gap in r²SCAN is usually too narrow, but the 4f levels that are left out, above all Pr's and Tb's, can really lie inside a wide gap, and make the real one narrower still."], "values": {"sites": {"Rb": {"Vzz_1e21_V_per_m2": 2.88, "asymmetry": 0.0, "Vzz_axis": "along c", "isotope": "87Rb", "quadrupole_coupling_size_MHz": 9.29, "highest_NQR_line_MHz": 4.65}, "Dy": {"Vzz_1e21_V_per_m2": null}, "Se": {"Vzz_1e21_V_per_m2": -6.71, "asymmetry": 0.0}, "O1": {"Vzz_1e21_V_per_m2": 18.2, "asymmetry": 0.0, "isotope": "17O", "quadrupole_coupling_size_MHz": 11.3, "highest_NQR_line_MHz": 3.38}, "O2": {"Vzz_1e21_V_per_m2": 16.6, "asymmetry": 0.0, "isotope": "17O", "quadrupole_coupling_size_MHz": 10.3, "highest_NQR_line_MHz": 3.08}}}, "structure": {"cell": {"a": 5.408, "c": 8.444}, "sites": [["Rb", "1a", 0, 0, 0], ["Dy", "1b", 0, 0, 0.5], ["Se", "2d", "1/3", "2/3", 0.2668], ["O", "2d", "1/3", "2/3", 0.0758], ["O", "6g", 0.0793, 0.3574, 0.3359]], "relaxed_in": "r²SCAN", "starting_structure": "a calculated one from the Alexandria database"}, "ground_state": {"method": "r²SCAN", "program": "our DFT code", "energy_above_hull_meV_per_atom": 0, "magnetic_order_without_4f_moments": "none"}, "notes_on_the_results": {"notes": ["In 10²¹ V/m², Vzz comes out as −7.42 (asymmetry 0.00) at Dy. That isn't given as a value, since the 4f electrons are frozen as a round shell, which leaves out their own gradient."]}, "run_times": {"this_property": ["Our DFT code, r²SCAN single point with electric field gradients (12 atoms, 192 k-points): 13 s on 4 vCPUs (Intel Xeon)."]}}